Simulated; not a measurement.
{"formula": "Mg4Pd2AgAu", "space_group": "R-3m", "property": "relaxed structure and formation energy", "method": {"name": "r²SCAN", "program": "dft", "known_error": "On alloys and other crystals with few anions or none in our tests, it missed measured formation enthalpies by 0.05 eV per atom and volumes by 1.5% on average. Its competing phases and elements may have used any of our builds. Put on one zero, their energies agreed within 0.13 meV per atom in nine of ten, but about one magnetic run in fifty ended in another state."}, "notes": ["A learned potential took the relaxation's first steps, and DFT finished it. No distortion of lower symmetry was looked for, except any that an order of spins or orbitals brings, so the crystal may be unstable against one.", "The values with spin–orbit coupling rest on a further run, with no atom moved. All the others leave it out.", "The hull is built from a list of measured and predicted phases of these elements, in the same method. Most of those were relaxed by a learned potential and then loosely by DFT, which in a few left the potential's cell as it was.", "In our tests the cohesive energies of 22 transition metals missed by 0.4 eV per atom on average, and a compound carries its elements' errors in proportion.", "The states at the Fermi level are averaged over about 0.1 eV.", "A label such as Mg1 counts that element's sites, in the structure's order.", "The formation energy is relative to hcp Mg, fcc Pd (ferromagnetic in r²SCAN, unlike the real metal; the moments lower that metal by about 10 meV per Pd atom), fcc Ag and fcc Au.", "Our list of phases has no other structure of this formula, so none was compared."], "structure": {"cell": {"a": 4.552, "c": 22.31}, "sites": [["Mg", "6c", 0, 0, 0.1263], ["Mg", "6c", 0, 0, 0.3762], ["Pd", "6c", 0, 0, 0.2517], ["Ag", "3a", 0, 0, 0], ["Au", "3b", 0, 0, 0.5]], "relaxed_in": "r²SCAN", "before_relaxation": {"source": "a calculated one from the Alexandria database", "space_group": "R-3m", "cell": {"a": 4.599, "c": 22.483}, "sites": [["Mg", "6c", 0, 0, 0.1263], ["Mg", "6c", 0, 0, 0.3762], ["Pd", "6c", 0, 0, 0.2518], ["Ag", "3a", 0, 0, 0], ["Au", "3b", 0, 0, 0.5]]}}, "values": {"formation_energy_eV_per_atom": -0.563, "energy_above_hull_meV_per_atom": 12, "cohesive_energy_eV_per_atom": 3.23, "band_gap_eV": 0.0, "states_at_fermi_level_per_eV_per_atom": 0.33, "unenhanced_sommerfeld_coefficient_mJ_per_K2_per_mol_of_atoms": 0.78, "density_g_per_cm3": 7.65, "volume_Å3_per_atom": 16.68, "magnetic_order": "none", "formation_energy_with_spin_orbit_eV_per_atom": -0.565, "band_gap_with_spin_orbit_eV": 0.0, "states_at_fermi_level_with_spin_orbit_per_eV_per_atom": 0.33, "dimensions_of_bonding": 3, "is_polar": false, "nearest_neighbours_Å": {"Mg–Au": 2.76, "Mg–Pd": 2.77, "Mg–Ag": 2.8}, "neighbours": {"Mg1": "3 Au at 2.78 Å, 4 Pd (1 at 2.80 and 3 at 2.81 Å), 1 Ag at 2.82 Å and 6 Mg (3 at 3.19 and 3 at 3.22 Å)", "Mg2": "1 Au at 2.76 Å, 4 Pd (3 at 2.77 and 1 at 2.78 Å), 3 Ag at 2.80 Å and 6 Mg (3 at 3.22 and 3 at 3.25 Å)", "Pd": "8 Mg at 2.77 to 2.81 Å, 3 Ag at 3.20 Å and 3 Au at 3.24 Å", "Ag": "8 Mg (6 at 2.80 and 2 at 2.82 Å) and 6 Pd at 3.20 Å", "Au": "8 Mg (2 at 2.76 and 6 at 2.78 Å) and 6 Pd at 3.24 Å"}, "lowest_mixture_of_other_formulas": [{"formula": "MgPd", "space_group": "Pm-3m", "share_of_atoms": 0.5, "formation_energy_eV_per_atom": -0.717, "structure_is_from": "the Materials Project"}, {"formula": "Mg2AgAu", "space_group": "Fm-3m", "share_of_atoms": 0.5, "formation_energy_eV_per_atom": -0.433, "structure_is_from": "the Materials Project"}], "energy_above_that_mixture_meV_per_atom": 12}, "notes_on_the_results": {"notes": ["No lower state came from starting with parallel spins."]}, "run_times": {"relaxation_and_ground_state": ["The learned potential PET-MAD, first guess at the structure, which DFT may not use (8 atoms): 11 s on 4 vCPUs (AMD EPYC).", "r²SCAN single point, 5 runs (8 atoms): from 8 s (64 k-points, spin-polarised) to 21 s (864 k-points) on 4 vCPUs (AMD EPYC), summing to 58 s.", "r²SCAN relaxation (8 atoms, 256 k-points, 4 steps): 18 s on 4 vCPUs (AMD EPYC).", "r²SCAN single point with band energies (8 atoms, 392 k-points, bands at 180 k-points): 9 s on 16 vCPUs (AMD EPYC).", "r²SCAN single point with density of states (8 atoms, 196 k-points, 1,568-point k-mesh for the density of states): 18 s on 4 vCPUs (AMD EPYC).", "r²SCAN+SOC single point with density of states (8 atoms, 196 k-points, 1,568-point k-mesh for the density of states): 18 s on 16 vCPUs (AMD EPYC).", "Together these used 14 vCPU-minutes."]}}